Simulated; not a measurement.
{"series": "A free film of polar orthorhombic (Pca2₁) ZrO2 with (011) faces, 8 layers of cations thick, at its crystal's own lattice, with 3 × (H2O taken up) on each face of the cell", "what_changes": "what cancels the polarisation's bound charge", "about": "These values are gathered from the members' own records, and the series may have further members that aren't given here. A pair of members is compared in the methods that have both. The methods disagree on it if two put it in opposite orders, each by more than any stated margin, and it's otherwise too close to tell if one is within that margin. Signs are counted likewise. A percentage is null where the mean size is within the margin. Agreement between methods doesn't show that they're right.", "quantities": [{"quantity": "the film's energy over the compound's usual crystal, against free H2O at 0 K, in meV per cation", "methods_and_checks": [{"for": ["nothing"], "about": "Single points, in VASP unless another code is named, on r²SCAN+rVV10 structures that the learned potential PET-MAD searched, at 0 K with static nuclei. One-shot HSE06 is HSE06's energy and levels on r²SCAN+rVV10's orbitals, without self-consistency. r²SCAN+rVV10's adsorption energies of water, with no vibrations, against 10 heats measured on oxides' powders: 39% off on average (our mark is 25%), and 10 are too large in size; the changes between them are 59% off (mark 50%), and 26 of 33 go the right way. This missed our marks. r²SCAN+rVV10's adsorption energies of water and ammonia, with no vibrations, against 6 from thermal desorption off single faces of TiO2 and MgO: 24% off on average (our mark is 25%), and 5 are too large in size; the changes between them are 40% off (mark 50%), and 6 of 6 go the right way. This met our marks. r²SCAN+rVV10's surface energies with water, against 7 measured on powders: 62% off on average (our mark is 25%), and 0 are too large in size; the changes between them are 92% off (mark 50%), and 13 of 17 go the right way. This missed our marks. A search with twice the effort, from another seed, found a lower form, by over 0.02 J/m², in 3 of 34 films with an ending or moved ions that keep their phase. The largest gain was 0.09 J/m², or 8% of their mean surface energy. The records give the forms so found, but a film with no such start may have missed as much."}, {"for": ["1 × (H⁺ taken off on the polarisation's positive face and H⁺ added on its negative one)"], "about": "Single points, in VASP unless another code is named, on r²SCAN+rVV10 structures that the learned potential PET-MAD searched, at 0 K with static nuclei. One-shot HSE06 is HSE06's energy and levels on r²SCAN+rVV10's orbitals, without self-consistency. It hasn't been checked against measurements. A search with twice the effort, from another seed, found a lower form, by over 0.02 J/m², in 3 of 34 films with an ending or moved ions that keep their phase. The largest gain was 0.09 J/m², or 8% of their mean surface energy. The records give the forms so found, but a film with no such start may have missed as much."}], "members": [{"member": "nothing", "note": "Its faces have over 11 μC/cm² of uncancelled charge. The bare film that its change counts from is only metastable, 0.37 J/m² over one that has left the phase, in r²SCAN+rVV10.", "r²SCAN+rVV10": 46.4, "r²SCAN": 43.4, "PBEsol": 27.4, "LDA": -64.4, "one-shot HSE06": 78.9}, {"member": "1 × (H⁺ taken off on the polarisation's positive face and H⁺ added on its negative one)", "note": "The bare film that its change counts from is only metastable, 0.37 J/m² over one that has left the phase, in r²SCAN+rVV10. Some of its molecules are on no cation, and its levels depend on how those are turned, so they aren't compared.", "r²SCAN+rVV10": 0.2, "r²SCAN": -0.4, "PBEsol": -20.1, "LDA": -107.1, "one-shot HSE06": 41.2}], "agreement": {"margin": 3.0, "all methods": {"on_each_member's_sign": {"agree": 0, "disagree": 2}, "on_each_pair's_order": {"agree": 1, "disagree": 0}}, "r²SCAN against r²SCAN+rVV10": {"on_each_member's_sign": {"agree": 1, "disagree": 0, "too_close_to_tell": 1}, "on_each_pair's_order": {"agree": 1, "disagree": 0}, "mean_difference": -1.8, "mean_absolute_difference_as_percent_of_the_mean_size": 7.7, "mean_absolute_difference_in_changes_between_members_as_percent_of_their_mean_size": 5.2}, "PBEsol against r²SCAN+rVV10": {"on_each_member's_sign": {"agree": 1, "disagree": 0, "too_close_to_tell": 1}, "on_each_pair's_order": {"agree": 1, "disagree": 0}, "mean_difference": -19.6, "mean_absolute_difference_as_percent_of_the_mean_size": 84.3, "mean_absolute_difference_in_changes_between_members_as_percent_of_their_mean_size": 2.8}, "LDA against r²SCAN+rVV10": {"on_each_member's_sign": {"agree": 0, "disagree": 1, "too_close_to_tell": 1}, "on_each_pair's_order": {"agree": 1, "disagree": 0}, "mean_difference": -109.0, "mean_absolute_difference_as_percent_of_the_mean_size": 468.0, "mean_absolute_difference_in_changes_between_members_as_percent_of_their_mean_size": 7.6}, "one-shot HSE06 against r²SCAN+rVV10": {"on_each_member's_sign": {"agree": 1, "disagree": 0, "too_close_to_tell": 1}, "on_each_pair's_order": {"agree": 1, "disagree": 0}, "mean_difference": 36.8, "mean_absolute_difference_as_percent_of_the_mean_size": 157.7, "mean_absolute_difference_in_changes_between_members_as_percent_of_their_mean_size": 18.4}}}, {"quantity": "the polar shift in the film's middle, as a percentage of the crystal's", "methods_and_checks": ["Single points, in VASP unless another code is named, on r²SCAN+rVV10 structures that the learned potential PET-MAD searched, at 0 K with static nuclei. One-shot HSE06 is HSE06's energy and levels on r²SCAN+rVV10's orbitals, without self-consistency. It hasn't been checked against measurements. A search with twice the effort, from another seed, found a lower form, by over 0.02 J/m², in 3 of 34 films with an ending or moved ions that keep their phase. The largest gain was 0.09 J/m², or 8% of their mean surface energy. The records give the forms so found, but a film with no such start may have missed as much. With hydrogen on the faces, the levels depend on which of several nearly tied arrangements is lowest. In 33 of our first 94 watered films with several forms, those within 0.1 eV of each other differed by over 0.5 eV in the vacuum's step, and by up to 1.9 eV, or 30% of an ionisation energy."], "members": [{"member": "nothing", "note": "Its faces have over 11 μC/cm² of uncancelled charge. The bare film that its change counts from is only metastable, 0.37 J/m² over one that has left the phase, in r²SCAN+rVV10.", "r²SCAN+rVV10": 63.0}, {"member": "1 × (H⁺ taken off on the polarisation's positive face and H⁺ added on its negative one)", "note": "The bare film that its change counts from is only metastable, 0.37 J/m² over one that has left the phase, in r²SCAN+rVV10. Some of its molecules are on no cation, and its levels depend on how those are turned, so they aren't compared.", "r²SCAN+rVV10": 108.0}]}]}